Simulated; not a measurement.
{"formula": "CdBe2Se3", "space_group": "Fdd2", "property": "point defect", "of": {"defect": "Li on Cd's site"}, "method": {"name": "DD-RSH-CAM supercell at one k-point, with the atoms held where r²SCAN left them after a search in PBEsol, and corrected for its size", "program": "VASP 6.6.1, with our DFT code for the band gap and the permittivities, and pydefect 0.10.1 for the correction", "known_error": "Four deep acceptors' levels were 0.4 to 1.2 eV deeper than measured."}, "notes": ["Charges from +1 to −1 were calculated, in a supercell of 72 atoms whose images lie 10.8 Å apart. There, at one mean-value k-point, away from Γ, VASP relaxed eight defect structures with PBEsol, and then, with r²SCAN, the best at each charge that the defect held. A relaxation stops, often at its first step in the second functional, once it is predicted to gain under 4 meV more in the first or 8 meV in the second, and that gain is counted. One that runs out of steps may have up to 50 meV left. The size correction (after Kumagai and Oba) uses a static permittivity of 8.8 to 9.3 by axis.", "Only the nearest neighbours are listed, so longer bonds may be left out.", "The remaining notes are on the crystal's structure and ground state.", "The gap in r²SCAN is typically 20 to 30% too narrow, by our tests."], "caution": "Some of these results are doubtful; see the notes after them.", "structure": {"cell": {"a": 7.817, "b": 23.376, "c": 10.769}, "sites": [["Cd", "16b", 0.0056, 0.172, 0], ["Be", "8a", 0, 0, 0.0007], ["Be", "8a", 0, 0, 0.4989], ["Be", "16b", 0.0016, 0.1649, 0.4972], ["Se", "16b", 0.0033, 0.2635, 0.1389], ["Se", "16b", 0.0268, 0.4243, 0.6218], ["Se", "16b", 0.0283, 0.082, 0.6102]], "relaxed_in": "r²SCAN", "starting_structure": "a calculated one from the Alexandria database"}, "values": {"host_band_gap_eV": 3.85, "stable_charges": [0, -1], "further_charges_may_be_stable": true, "transition_levels": [{"charges": "0/-1", "above_valence_band_eV": null, "below_conduction_band_eV": null}]}, "ground_state": {"method": "r²SCAN", "program": "our DFT code", "energy_above_hull_meV_per_atom": 52, "magnetic_order": "none"}, "notes_on_the_results": {"notes": ["VASP then ran DD-RSH-CAM on two of the defect's structures and on the perfect cell, with the atoms held. Those are the states that were stable in r²SCAN or might become so, and the hybrid hasn't tested any other charge. The valence-band top is the perfect cell's highest level, moved by r²SCAN's step from its k-point to the true top, and the gap of 3.8 eV is DD-RSH-CAM's by our DFT code. DD-RSH-CAM's share of exact exchange falls from 100% at short range to 17% at long range, which is the inverse of the crystal's electronic permittivity, and is half way between at 0.4 Å.", "As the Fermi level rises through the gap, the defect's charge goes from 0 to −1. (0/−1) isn't settled: at a charge of 0, the study in r²SCAN, with self-interaction taken out, traps its hole, and the hybrid binds it less than that study does, and by under 0.6 eV if at all, on a structure from that study. It isn't known whether the defect can turn positive.", "Counting from the valence-band top, the study from r²SCAN's energies, in HSE06's gap of 3.3 eV, has (0/−1) at 0.32 eV. That puts (0/−1) 3.02 eV below HSE06's conduction-band bottom. That study's energy at a charge of 0 isn't plain r²SCAN's, whose self-interaction tends to spread a carrier. The trapped hole's energy is taken from its orbital, as calculated in the same structure without that carrier.", "At a charge of −1, it has 4 Se at 2.48 to 2.51 Å, where Cd had 4 Se at 2.61 Å.", "With self-interaction taken out, the study in r²SCAN traps a hole 0.32 eV from the valence-band top, at a charge of 0. Methods can differ by half an eV or more on such a carrier, even on one structure.", "These further numbers aren't settled. A state at a charge of 0 isn't counted, since a carrier is bound less than in r²SCAN with its self-interaction taken out. If it is counted, then by DD-RSH-CAM's own states, at 0 and −1, (0/−1) lies 0.29 eV above the valence-band top. The energy of so spread a hole depends on the cell. At its one k-point, the perfect crystal's highest filled level lies 0.14 eV below the valence-band top, and the hole gains up to 0.27 eV by exchange with itself.", "No starting structure put a second hole into the first one's distortion, so a state with two may lie lower than any here, which would deepen its level or add one."]}, "run_times": {"this_property": ["Our DFT code, r²SCAN DFPT permittivity and Born charges with their ground state (24 atoms, 32 k-points, further k-points of its own for the field's response): 70 s on 16 vCPUs (AMD EPYC).", "Our DFT code, RPA@r²SCAN dielectric matrix at one q-point with its ground state (24 atoms, 2 k-points, 2,052 empty bands, 150 eV screening cutoff): 96 s on 16 vCPUs (AMD EPYC).", "Our DFT code, DD-RSH-CAM single point (24 atoms, 25 k-points): 3.7 min on 16 vCPUs (AMD EPYC).", "Our DFT code, DD-RSH-CAM's screened stand-in single point with band energies (24 atoms, 25 k-points, bands at 2 k-points): 4.6 min on 16 vCPUs (AMD EPYC).", "Our DFT code, r²SCAN single point (24 atoms, 25 k-points): 26 s on 4 vCPUs (AMD EPYC).", "Our DFT code, HSE06 single point with band energies (24 atoms, 25 k-points, bands at 2 k-points): 4.1 min on 16 vCPUs (AMD EPYC).", "Our DFT code, r²SCAN single point with band energies (24 atoms, 48 k-points, bands at 4 k-points): 36 s on 4 vCPUs (AMD EPYC).", "Our DFT code, r²SCAN DFPT Γ-point phonons, permittivity and Born charges with their ground state (24 atoms, 32 k-points, further k-points of its own for the field's response): 3.4 min on 16 vCPUs (AMD EPYC).", "pydefect, finite-size charge corrections, 15 runs: 2 to 6 s each on 4 vCPUs (AMD EPYC), summing to 47 s.", "Its runs, timed or not, include those on the perfect crystal, and the semilocal search for the defect's structures."]}}